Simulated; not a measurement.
{"formula": "Pb2ZrTiO6", "space_group": "R3m", "property": "point defect", "of": {"defect": "Cr on Ti's site"}, "method": {"name": "DD-RSH-CAM supercell at one k-point, with the atoms relaxed from where r²SCAN left them after a search in PBEsol, and corrected for its size", "program": "VASP 6.6.1, with our DFT code for the band gap and the permittivities, and pydefect 0.10.1 for the correction", "known_error": "Only four levels of V to Ni in semiconductors were checked, which were 0.5 eV from measured ones on average and up to 1.2; those tests had no relaxation in the hybrid. This method failed a later check on 3d metals on a host atom's site, though it would have passed without the cases in Ge. It missed 4 of 13 measured levels, and we allowed at most a fifth. With each missed one put at a band edge, it was off by 27% of the gap on average, and a guess of mid-gap by 28%. That leaves out 32 more, which it hadn't settled or hadn't been run for. Of the 8 in hosts other than Ge it missed 1, and was off by 19%, against that guess's 23%."}, "notes": ["Charges from +2 to −2 were calculated, in a supercell of 60 atoms whose images lie 10.0 Å apart. There, at one mean-value k-point, away from Γ, VASP relaxed 31 defect structures with PBEsol, and then, with r²SCAN, the best at each charge that the defect held. A relaxation stops, often at its first step in the second functional, once it is predicted to gain under 4 meV more in the first or 8 meV in the second, and that gain is counted. One that runs out of steps may have up to 50 meV left. The size correction (after Kumagai and Oba) uses a static permittivity of 30 to 171 by axis.", "Where Cr has a partly filled d or f shell, its levels are less sure, since its starting structures and spins come from semilocal functionals, and a hybrid too can misplace such a shell.", "Only the nearest neighbours are listed, so longer bonds may be left out.", "The remaining notes are on the crystal's structure and ground state.", "In a wide-gap oxide of Ti, V, Nb, Ta, Mo or W, the gap in r²SCAN is typically 0 to 15% below the measured edge of absorption, by our tests."], "caution": "Some of these results are doubtful; see the notes after them.", "structure": {"cell": {"a": 5.735, "c": 14.245}, "sites": [["Pb", "3a", 0, 0, 0], ["Pb", "3a", 0, 0, 0.4975], ["Zr", "3a", 0, 0, 0.7296], ["Ti", "3a", 0, 0, 0.2297], ["O", "9b", 0.1667, 0.8333, 0.2936], ["O", "9b", 0.1768, 0.8232, 0.7987]], "relaxed_in": "r²SCAN", "starting_structure": "a calculated one from the Materials Project"}, "values": {"stable_charges": null, "transition_levels": null}, "ground_state": {"method": "r²SCAN", "program": "our DFT code", "energy_above_hull_meV_per_atom": 31, "magnetic_order": "none"}, "notes_on_the_results": {"notes": ["The defect's levels aren't settled, since at a charge of −2 a run didn't finish or didn't settle. The study goes on without counting those runs of the defect, so none of the numbers below is settled. That leaves no calculated state at a charge of −2, though one there may be stable. It may lie far lower, so any formation energy below may be far too high, and any charge beyond those that were calculated is a guess.", "VASP then relaxed the perfect cell and four of the defect's structures in DD-RSH-CAM, on the same lattice. The perfect cell's atoms moved by up to 0.05 Å, which gained 0.11 eV, and the defect's structures were given the same moves beforehand. The valence-band top is the perfect cell's highest level, moved by r²SCAN's step from its k-point to the true top. The gap of 4.36 eV is DD-RSH-CAM's by our DFT code on r²SCAN's structure, less the 0.01 eV by which relaxing narrowed it at the cell's k-point. These values leave out spin–orbit coupling, which narrows the ground state's gap by 0.04 eV. DD-RSH-CAM's share of exact exchange falls from 100% at short range to 16% at long range, which is the inverse of the crystal's electronic permittivity, and is half way between at 0.3 Å. Where a band edge is made of d levels whose shell isn't full, DD-RSH-CAM's gap can be far too wide: by 1 to 3 eV in the monoxides from MnO to NiO (Liu et al., 2020, J. Phys.: Condens. Matter 32, 015502). In our tests it is 0.7 eV too wide in TiO₂, whose shell is empty, and in LiCoO₂, whose cobalt has no moment, it is 6.5 eV where HSE06 gives 4.2.", "As the Fermi level rises through the gap, the defect's charge goes from +1 to 0, then −1. (+1/0) lies 0.56 eV above the valence-band top and 3.80 eV below the conduction-band bottom. (0/−1) lies 0.58 eV above the valence-band top and 3.78 eV below the conduction-band bottom.", "Counting from the valence-band top, the study from r²SCAN's energies, in HSE06's gap of 3.9 eV, has (+2/+1) at 0.85 eV; (+1/0) at 1.11 eV; (0/−1) at 1.31 eV. That puts (+2/+1) 3.04 eV, (+1/0) 2.78 eV and (0/−1) 2.57 eV below HSE06's conduction-band bottom.", "At a charge of +1, with one unpaired electron and 66% of the atoms' spin on one Cr, it has 6 O at 1.84 to 1.97 Å, where Ti had 6 O at 1.87 to 2.11 Å. At a charge of 0, with two unpaired electrons and 94% of the atoms' spin on one Cr, it has 6 O at 1.81 to 2.01 Å, where Ti had 6 O at 1.87 to 2.11 Å. At a charge of −1, with three unpaired electrons and 98% of the atoms' spin on one Cr, it has 6 O at 2.00 to 2.04 Å, where Ti had 6 O at 1.87 to 2.11 Å.", "The defect's own relaxation in DD-RSH-CAM gained 0.15 eV at +2, 0.58 eV at +1, 0.04 eV at 0 and 0.03 eV at −1.", "At a charge of 0 the defect can capture an electron from the conduction-band bottom, which frees 3.78 eV. Its luminescence isn't settled, since its levels aren't, so these numbers are only for information. The atoms then move, by 2.6 amu^½ Å in mass-weighted distance, and give 1.14 eV to phonons, so the emission peaks at 2.63 eV. Of that relaxation, 0.36 eV is the correction for the cell's size, mostly for the ions' polarisation beyond it. The motion and its forces are only those within the cell. By the forces that set off that motion, the phonons' mean energy is 83 meV, and so the Huang–Rhys factor is 14. That makes the band 0.72 eV wide at half its height in the cold, and 0.75 eV at 300 K. The two states' parabolas cross 1.5 eV up, which is the classical barrier to capture without light. Any error in DD-RSH-CAM's gap passes into these energies.", "No functional gave this defect settled charges or levels, so there are none to compare.", "The remaining notes are on the crystal's structure and ground state.", "Another structure of this formula, one from the Materials Project in space group P4mm, lies 10 meV per atom below the crystal."]}, "run_times": {"this_property": ["Our DFT code, r²SCAN DFPT permittivity and Born charges with their ground state (10 atoms, 4×4×4 k-mesh, further k-points of its own for the field's response): 16 s on 4 vCPUs (AMD EPYC).", "Our DFT code, RPA@r²SCAN dielectric matrix at one q-point with its ground state (10 atoms, 4 k-points, 1,214 empty bands, 150 eV screening cutoff): 10 s on 16 vCPUs (AMD EPYC).", "Our DFT code, DD-RSH-CAM single point (10 atoms, 50 k-points): 21 s on 16 vCPUs (AMD EPYC).", "Our DFT code, DD-RSH-CAM's screened stand-in single point with band energies (10 atoms, 50 k-points, bands at 3 k-points): 44 s on 16 vCPUs (AMD EPYC).", "Our DFT code, r²SCAN single point (10 atoms, 4×4×4 k-mesh): 6 s on 4 vCPUs (AMD EPYC).", "Our DFT code, HSE06 single point with band energies (10 atoms, 50 k-points, bands at 3 k-points): 34 s on 16 vCPUs (AMD EPYC).", "Our DFT code, r²SCAN single point with band energies (10 atoms, 5×5×5 k-mesh, bands at 4 k-points): 7 s on 4 vCPUs (AMD EPYC).", "Our DFT code, r²SCAN DFPT Γ-point phonons, permittivity and Born charges with their ground state (10 atoms, 4×4×4 k-mesh, further k-points of its own for the field's response): 17 s on 16 vCPUs (AMD EPYC).", "Our DFT code, r²SCAN DFPT Γ-point phonons with their ground state (10 atoms, 320 k-points): 36 s on 16 vCPUs (AMD EPYC).", "pydefect, finite-size charge corrections, 30 runs: 2 to 3 s each on 4 vCPUs, summing to 78 s.", "Its runs, timed or not, include those on the perfect crystal, and the semilocal search for the defect's structures."]}}